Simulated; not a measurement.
{"formula": "Sr8MgPd2", "space_group": "C2/m", "property": "orbital make-up of the electronic states", "method": {"name": "r²SCAN, with Löwdin's projections of the states", "program": "our DFT code", "known_error": "In our tests on 61 crystals, our DFT code and VASP agreed within 0.05 eV on a centre and 1 point on a share nine times in ten, but another choice of orbitals often changes a share by 10 to 60% of itself, and typically moves a centre by 0.1 eV, or by 0.3 for an early metal's d and 0.7 for a metal's p."}, "notes": ["Our DFT code projects the states on free atoms' orbitals, made orthogonal by Löwdin's method, and our own script averages over energy, so counts and shares are approximate.", "A shell's centre is the mean energy of the middle 80% of its filled states, over all its element's atoms, and its marks are the means around their 10% and 90% points. Its count includes its share of the bonds, so a formally empty shell has one too.", "Energies are from the Fermi level, and states are counted down to −12 eV. A shell may have gaps between its marks, so its centre is a mean and needn't be a level. Weight in a distant band can pull a mark far out, and the centre too.", "Densities of states are of both spins, and are converged to about 5%, except beside narrow peaks and in dips. Those at the Fermi level are averaged over about 0.1 eV, so beside a steep edge they take in its tail.", "The rest of the states lies in shells that aren't named, such as most elements' outer s, or in no orbital, as between the atoms. Most metals' empty p shells aren't projected on, so their neighbours' counts and shares take in part of that weight.", "The empty d shell of Sr is projected on for the shares, and not for the counts.", "The d shell of Sr is wide enough to take in part of the neighbours' states, so its weight at the Fermi level can be too high."], "structure": {"cell": {"a": 9.853, "b": 14.545, "c": 6.321, "beta": 102.47}, "sites": [["Sr", "4g", 0, 0.2494, 0], ["Sr", "4i", 0.3827, 0, 0.2099], ["Sr", "8j", 0.1959, 0.1344, 0.5841], ["Mg", "2a", 0, 0, 0], ["Pd", "4h", 0, 0.3137, 0.5]], "relaxed_in": "r²SCAN", "starting_structure": "a calculated one from the Alexandria database"}, "values": {"filled_shells": {"Pd 4d": {"electrons_per_atom": 9.7, "centre_eV": -2.75, "lower_mark_eV": -2.9, "upper_mark_eV": -2.6}}, "states_at_the_fermi_level_per_eV_per_atom": 0.87, "mean_states_per_eV_per_atom_in_ranges_from_the_fermi_level": {"−1.5 to 0 eV": 0.61, "−0.3 to 0 eV": 0.74, "0 to 0.3 eV": 0.79, "0 to 1.5 eV": 1.12}, "shares_at_the_fermi_level_percent": {"Sr 4d": 72, "Pd 4d": 2, "the rest": 26}, "states_at_the_fermi_level_per_eV_per_atom_of_its_element": {"Sr 4d": 0.87, "Pd 4d": 0.096}}, "ground_state": {"method": "r²SCAN", "program": "our DFT code", "energy_above_hull_meV_per_atom": 81, "magnetic_order": "none"}, "repeats": [{"of": "the analysis of the shells", "report": ["Our own script projected VASP's r²SCAN states of our DFT code's structure on free atoms' orbitals, made orthogonal by Löwdin's method, so counts and shares are approximate.", "Filled states per atom, of the shells that this analysis covers, with their centre, and in brackets their mean energies around the 10% and the 90% mark: Pd 4d, 9.7 electrons at −2.75 eV (−2.89 to −2.61).", "Energies are from the Fermi level, and states are counted down to −12 eV. A shell may have gaps between its marks, and a little weight in a distant band can pull either one far out."]}, {"of": "the analysis of the Fermi level", "report": ["Our own script projected VASP's r²SCAN states of our DFT code's structure on free atoms' orbitals, made orthogonal by Löwdin's method, so counts and shares are approximate.", "States at the Fermi level, per eV and per atom of each element: Sr 4d 0.850 and Pd 4d 0.095. So the states there are 72% Sr 4d, 2% Pd 4d and 26% in other orbitals. The d shell of Sr is wide enough to take in part of its neighbours' states, so its share can be too high.", "All the states, of both spins, per eV and atom: 0.860 at the Fermi level. Below it they average 0.734 over 0.3 eV and 0.609 over 1.5 eV, and above it 0.786 and 1.122.", "Within 1.5 eV of the Fermi level, and averaged over about 0.1 eV, that density is highest (1.51) at +1.15 eV. It is lowest (0.38) at −0.95 eV."]}], "notes_on_the_results": {"notes": ["Within 1.5 eV of the Fermi level the density of states, per eV and atom and averaged over about 0.1 eV, is highest (1.53) at +1.15 eV. Within 1.5 eV of the Fermi level it is lowest (0.38) at −0.95 eV."]}, "run_times": {"this_property": ["Our DFT code, r²SCAN single point with density of states, 2 runs (11 atoms, 150 k-points, 704-point k-mesh for the density of states): 49 to 50 s each on 16 vCPUs (AMD EPYC).", "Of these, the runs added for the analysis of the shells (methods run: r²SCAN) used 13 vCPU-minutes.", "Of these, the runs added for the analysis of the Fermi level (methods run: r²SCAN) used 13 vCPU-minutes.", "A calculation may also rest on runs that weren't added for it."]}}